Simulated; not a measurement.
{"formula": "Zr3Ni4Bi4", "space_group": "I-42m", "property": "elastic stiffness", "method": {"name": "r²SCAN, from the stresses under strains of about 1% with the atoms relaxed, at 0 K", "program": "dft", "known_error": "In our tests of r²SCAN on semiconductors and insulators without moments, the bulk modulus was typically 6% from the measured one (167 crystals), and the shear modulus 4%, mostly too high (57)."}, "notes": ["The constants are the independent ones, in Voigt's notation, with x along a and y in the plane of a and b.", "The first three moduli are a polycrystal's, as Hill's means of Reuss's and Voigt's bounds, and they give the sound speeds and the Debye temperature. The hydrostatic bulk modulus is a single crystal's, in the limit of zero pressure. The minimum conductivity is Cahill's estimate of what vibrations alone would carry in the same solid fully disordered, at high temperature, and isn't the crystal's.", "An elastically stable crystal can still have unstable vibrations.", "The values leave out spin–orbit coupling."], "caution": "The crystal's structure or ground state is in some doubt; see the notes after the results.", "values": {"bulk_modulus_GPa": 104, "shear_modulus_GPa": 58.2, "young_modulus_GPa": 147, "poisson_ratio": 0.26, "elastically_stable": true, "elastic_constants_GPa": {"C11": 193, "C12": 62.0, "C13": 60.6, "C33": 186, "C44": 52.5, "C66": 57.3}, "density_g_per_cm3": 9.48, "hydrostatic_bulk_modulus_GPa": 104, "bulk_modulus_bounds_GPa": [104, 104], "shear_modulus_bounds_GPa": [57.9, 58.4], "universal_anisotropy_index": 0.04, "bulk_over_shear_modulus": 1.79, "young_moduli_along_x_y_z_GPa": [163, 163, 158], "linear_compressibilities_along_x_y_z_per_TPa": [3.13, 3.13, 3.33], "longitudinal_sound_speed_km_per_s": 4.38, "transverse_sound_speed_km_per_s": 2.48, "mean_sound_speed_km_per_s": 2.75, "debye_temperature_K": 295, "minimum_lattice_thermal_conductivity_W_per_m_K": 0.67}, "structure": {"cell": {"a": 6.205, "c": 12.228}, "sites": [["Zr", "2a", 0, 0, 0], ["Zr", "4d", 0, 0.5, 0.25], ["Ni", "8i", 0.2345, 0.2345, 0.1301], ["Bi", "4c", 0, 0.5, 0], ["Bi", "4e", 0, 0, 0.2682]], "relaxed_in": "r²SCAN", "starting_structure": "a calculated one from the Open Quantum Materials Database"}, "ground_state": {"method": "r²SCAN", "program": "dft", "energy_above_hull_meV_per_atom": 0, "magnetic_order": "none"}, "notes_on_the_results": {"notes": ["The remaining notes are on the crystal's structure and ground state.", "Spin–orbit coupling narrows the gap in r²SCAN little, if at all. In our tests on such compounds of Pb, Bi or Po, that gap was typically 20 to 30% narrower than HSE06's, which may itself be too wide."]}, "run_times": {"this_property": ["r²SCAN relaxation in a fixed cell for the elastic constants, 5 runs (11 atoms, 245 k-points): from 16 s (2 steps) to 55 s (4 steps) on 16 vCPUs (AMD EPYC), summing to 3.0 min."]}}